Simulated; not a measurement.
{"formula": "Rb2KUBr8", "space_group": "P2/m", "property": "refractive index and optical absorption", "method": {"name": "r²SCAN+U by independent particles, moved to HSE06's gap, without excitons, local fields, phonons or spin–orbit coupling", "program": "dft", "known_error": "We have no test on magnets, and in our tests on 54 other crystals with direct gaps over 1.2 eV, it missed the refractive index measured below the gap by 3% on average."}, "notes": ["Spin–orbit coupling, which is left out, splits a partly filled f shell, and may change the gap and this spectrum markedly.", "The onsets share the error of HSE06's gap. We have no test on such magnets, and in our tests on four magnetic dioxides of actinides HSE06 missed the measured gap by 0.3 eV on average.", "Coordinates of k are in the reciprocal axes of the conventional cell.", "The remaining notes are on the crystal's structure and ground state.", "The ground state's moments on uranium are the spins alone, without the orbital moments that spin–orbit coupling brings. The real moments on uranium, and their order, may be quite different, or they may vanish.", "The ground state's two gaps alone don't show whether spin–orbit coupling has inverted the bands.", "In our tests on UO₂, CeO₂ and CeF₃, the gap in r²SCAN+U was about 1 to 3 eV too narrow (against the measured gaps in Chen and Kaltsoyannis, J. Phys. Chem. C 126, 11426, 2022; Lukens et al., Chemical Science, 2023; and Itoh et al., Journal of Luminescence, 2009).", "With spin–orbit coupling a gap in r²SCAN+U is usually too narrow, unless the bands are inverted, so it needn't be nearer the real one than the gap without.", "r²SCAN+U can choose the wrong magnetic order, or give one to a crystal that really has none."], "caution": "Some of these results are doubtful; see the notes after them.", "structure": {"cell": {"a": 6.657, "b": 9.97, "c": 8.115, "beta": 95.81}, "sites": [["Rb", "2i", 0, 0.2389, 0], ["K", "1g", 0.5, 0, 0.5], ["U", "1h", 0.5, 0.5, 0.5], ["Br", "2m", 0.1014, 0, 0.2645], ["Br", "2n", 0.1539, 0.5, 0.2947], ["Br", "4o", 0.3559, 0.3064, 0.6885]], "relaxed_in": "r²SCAN+U (U = 1 eV on uranium)", "starting_structure": "a calculated one from the Alexandria database"}, "values": {"refractive_index_at_long_wavelengths": 1.76, "electronic_permittivity": 3.09, "refractive_index_at_589_nm": 1.63, "refractive_index_at_589_nm_by_polarisation": {"along b": 1.56, "at 32° from a": 1.6, "at 38° from c": 1.73}, "birefringence_at_long_wavelengths": 0.072, "birefringence_at_589_nm": 0.172, "abbe_number": null, "onset_of_direct_absorption_at_1_per_μm_eV": 1.3, "onset_above_band_gap_eV": 0.06, "onset_of_direct_absorption_at_10_per_μm_eV": 1.82, "direct_absorption_at_589_nm_per_μm": 1.6, "efficiency_of_an_ideal_solar_cell_0.5_μm_thick_by_direct_absorption_percent": 23.5}, "ground_state": {"method": "r²SCAN+U", "program": "dft", "energy_above_hull_meV_per_atom": 99, "magnetic_order": "ferromagnetic", "kind_of_order_is_decided_in_this_method": false}, "notes_on_the_results": {"notes": ["Every transition is moved up by 0.91 eV, which makes the least direct gap 1.27 eV, as in HSE06. The band gap in HSE06 is 1.24 eV, and without phonons nothing is absorbed between the two.", "The transition across r²SCAN+U's least direct gap, at the zone-boundary point k = (0, 0.5, 0), is forbidden or nearly so: its Kane energy 2|p|²/m is under 0.01 eV. No transition at that point up to 3.0 eV higher has a mean Kane energy of 1 eV.", "Some polarisation reaches 1 per μm at 1.27 eV, and at 1.37 eV all of them do, a spread of 0.10 eV. The first polarisation lies at 25° from c and the last at 45° from a, 76° apart.", "Up to 8 eV, the mean ε₂, smoothed by 0.1 eV, has 7 peaks, of which the lowest in energy and the most prominent are 1.4 at 1.8 eV, 1.3 at 3.7 eV, 2.8 at 5.3 eV and 2.5 at 7.2 eV.", "Light of 589 nm lies above the direct gap, so the index there is the real part of a complex one, which we haven't tested and which can change fast with the wavelength. The mean index rises by 0.3545 from 656 to 486 nm, for an Abbe number of 1.8, which doesn't count, since the crystal absorbs at or near those wavelengths.", "Sunlight (AM1.5G) offers 37.8 mA/cm² above the band gap of 1.24 eV, of which a film 500 nm thick on a mirror, with no reflection at its front, absorbs 27.1. With only the radiative loss of a perfect absorber with that gap, a film's efficiency would be 23.5%. That is as uncertain as the absorption near the edge.", "The shift exceeds the gap that it corrects, so the strength of the absorption near the edge is uncertain. Where that absorption is strong, the index is uncertain too, even at long wavelengths. In a magnet one shift for all transitions is crude, and those within an ion's own shell, which colour many such crystals, are missing. With uranium, spin–orbit coupling could lower the edge by anything from almost nothing to about 1.2 eV, and no value from this spectrum is corrected for that. If p, d or f levels of uranium form a band edge, spin–orbit coupling mixes them, which can brighten a weak or forbidden transition, though not one that parity forbids, and can shrink the spread between polarisations. r²SCAN+U misplaces the f levels of uranium, so the transitions from or to them are unreliable.", "The remaining notes are on the crystal's structure and ground state.", "The crystal's relaxation moved far from the starting structure.", "The magnetic order is undecided, since the lowest states are too close to rank with confidence."]}, "run_times": {"this_property": ["HSE06 single point with band energies, 2 runs (12 atoms, 20 k-points, bands at 7 k-points, spin-polarised): 3.1 to 3.9 min each on 32 vCPUs (AMD EPYC).", "PBEsol+U single point, 3 runs (12 atoms, 6 k-points, spin-polarised): 7 to 40 s each on 4 vCPUs (AMD EPYC), summing to 63 s.", "PBEsol+U search for the lowest filling of the orbitals (12 atoms, 6 k-points, spin-polarised, light settings): 83 s on 4 vCPUs (AMD EPYC).", "r²SCAN+U single point with independent-particle optics, 2 runs (12 atoms, 80 k-points, spin-polarised): 30 s (1 k-point for the optics, 30 empty bands) and 6.0 min (100 empty bands, k·p interpolation between the k-points) on 16 vCPUs (AMD EPYC).", "Together these used 5.7 vCPU-hours."]}}